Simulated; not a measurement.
{"formula": "C2H8N4O4S2", "space_group": "P-1", "property": "relaxed structure and formation energy", "method": {"name": "r²SCAN+rVV10", "program": "dft", "known_error": "On molecular and organic crystals with hydrogen in our tests, none with a Hubbard U, it put 14 formation energies 0.1 eV per atom below their measured enthalpies, and made volumes 5% too small, on average. Its competing phases and elements may have used any of our builds. Put on one zero, their energies agreed within 0.13 meV per atom in nine of ten, but about one magnetic run in fifty ended in another state."}, "notes": ["The hull is built from a list of measured and predicted phases of these elements, in the same method. Most of those were relaxed by a learned potential and then loosely by DFT, which in a few left the potential's cell as it was.", "The formation energy leaves out zero-point energy, which matters with so much hydrogen, and in our tests those of compounds rich in N–H bonds lay 0.06 to 0.19 eV per atom below their measured enthalpies.", "The cohesive energy is relative to free atoms, and not to free molecules.", "An organic compound can lie far above the hull and still keep, since its bonds change only over high barriers.", "The groups are judged by their atoms' distances, and leave out bonds to metals.", "A label such as C1 counts that element's sites, in the structure's order.", "The formation energy is relative to graphite, H₂ molecules, O₂ molecules, N₂ molecules and orthorhombic S₈.", "In a crystal of molecules, the gap in r²SCAN+rVV10 was typically 35 to 45% narrower than by G₀W₀ in our tests."], "values": {"formation_energy_eV_per_atom": -0.627, "energy_above_hull_meV_per_atom": 68, "cohesive_energy_eV_per_atom": 4.17, "band_gap_eV": 3.14, "gap_is_direct": false, "least_direct_gap_eV": 3.34, "density_g_per_cm3": 1.9, "volume_Å3_per_atom": 9.45, "magnetic_order": "none", "covalent_groups_of_non_metals_per_formula_unit": {"C2H7N4S": 1, "HSO4": 1}, "dimensions_of_bonding": 0, "is_polar": false, "nearest_neighbours_Å": {"H–O": 1.0, "H–N": 1.01, "C–N": 1.32, "O–S": 1.46, "C–S": 1.67}, "neighbours": {"C1": "3 N (2 at 1.32 and 1 at 1.37 Å)", "C2": "2 N at 1.33 and 1.39 Å (113° apart) and 1 S at 1.67 Å", "H1, H2, H3, H4, H6 and H7": "1 N at 1.01 to 1.02 Å, facing 1 O at 2.00 to 2.04 Å (N–H···O 150 to 169°)", "H5": "1 N at 1.02 Å, facing 1 S at 2.13 Å (N–H···S 139°)", "H8": "1 O at 1.00 Å, facing 1 O at 1.66 Å (O–H···O 168°)", "O1, O2 and O3": "1 S at 1.46 to 1.47 Å", "O4": "1 H at 1.00 Å and 1 S at 1.58 Å", "N1, N3 and N4": "2 H at 1.01 to 1.02 Å (119 to 120° apart) and 1 C at 1.32 to 1.33 Å", "N2": "1 H at 1.02 Å and 2 C at 1.37 and 1.39 Å (C–N–C 130°)", "S1": "4 O (2 at 1.46, 1 at 1.47 and 1 at 1.58 Å)", "S2": "1 C at 1.67 Å"}, "lowest_mixture_of_other_formulas": [{"formula": "(NH4)2SO4", "space_group": "Pna2_1", "share_of_atoms": 0.75, "formation_energy_eV_per_atom": -0.92, "structure_is_from": "the Materials Project"}, {"formula": "N2", "space_group": "P4_2/mnm", "share_of_atoms": 0.1, "formation_energy_eV_per_atom": -0.047, "structure_is_from": "the Materials Project"}, {"formula": "C", "share_of_atoms": 0.1}, {"formula": "S", "share_of_atoms": 0.05}], "energy_above_that_mixture_meV_per_atom": 68}, "measured": ["Measured at 295 K: a = 7.837 Å, b = 8.103 Å, c = 8.104 Å, α = 60.88°, β = 65.99° and γ = 87.54° (Janczak and Perpétuo, Acta Crystallographica C, 2008; COD 2016634). The relaxed volume is 6.1% smaller. In the measured cell, the relaxed fractional coordinates put every atom but H within 0.13 Å of its measured place, and every H within 0.23 Å. A measured place of H is often rough, above all where it was found with X-rays, which hardly see H and put it too near the atom that it is bonded to.", "Measured: volume 10.07 Å³/atom (295 K, diffraction)."], "structure": {"cell": {"a": 7.816, "b": 8.028, "c": 7.806, "alpha": 59.75, "beta": 66.17, "gamma": 88}, "sites": [["C", "2i", 0.0163, 0.0531, 0.2343], ["C", "2i", 0.2862, 0.2326, 0.2129], ["H", "2i", 0.0313, 0.7971, 0.2384], ["H", "2i", 0.0296, 0.3057, 0.2337], ["H", "2i", 0.2214, 0.8266, 0.7527], ["H", "2i", 0.2304, 0.0508, 0.7385], ["H", "2i", 0.2336, 0.9113, 0.2187], ["H", "2i", 0.2192, 0.4632, 0.2556], ["H", "2i", 0.4436, 0.4098, 0.232], ["H", "2i", 0.4652, 0.669, 0.345], ["O", "2i", 0.0314, 0.458, 0.7437], ["O", "2i", 0.3059, 0.5909, 0.7462], ["O", "2i", 0.3029, 0.3003, 0.7225], ["O", "2i", 0.3237, 0.6219, 0.4105], ["N", "2i", 0.0965, 0.9058, 0.2361], ["N", "2i", 0.1058, 0.2014, 0.2273], ["N", "2i", 0.1568, 0.9382, 0.7546], ["N", "2i", 0.3156, 0.3782, 0.2391], ["S", "2i", 0.2374, 0.4866, 0.6708], ["S", "2i", 0.4545, 0.1057, 0.1659]], "relaxed_in": "r²SCAN+rVV10", "before_relaxation": {"source": "a measured one from the Crystallography Open Database", "space_group": "P-1", "cell": {"a": 7.837, "b": 8.103, "c": 8.104, "alpha": 60.88, "beta": 65.99, "gamma": 87.54}, "sites": [["C", "2i", 0.0226, 0.0553, 0.2314], ["C", "2i", 0.2893, 0.2335, 0.2114], ["H", "2i", 0.042, 0.824, 0.237], ["H", "2i", 0.046, 0.289, 0.225], ["H", "2i", 0.204, 0.846, 0.752], ["H", "2i", 0.206, 0.033, 0.748], ["H", "2i", 0.225, 0.915, 0.218], ["H", "2i", 0.234, 0.443, 0.258], ["H", "2i", 0.433, 0.408, 0.217], ["H", "2i", 0.439, 0.661, 0.372], ["O", "2i", 0.0296, 0.4525, 0.7354], ["O", "2i", 0.2896, 0.5854, 0.75], ["O", "2i", 0.3037, 0.3064, 0.7143], ["O", "2i", 0.3196, 0.6171, 0.4252], ["N", "2i", 0.1035, 0.9111, 0.2324], ["N", "2i", 0.1101, 0.2029, 0.2241], ["N", "2i", 0.1488, 0.9368, 0.7583], ["N", "2i", 0.3173, 0.3791, 0.2346], ["S", "2i", 0.2315, 0.4855, 0.6693], ["S", "2i", 0.4574, 0.1077, 0.1671]]}}, "notes_on_the_results": {"notes": ["DFT reaches this structure both by itself and after a learned potential has taken the relaxation's first steps. No distortion of lower symmetry was looked for, except any that an order of spins or orbitals brings, so the crystal may be unstable against one.", "Its volume ends 6% smaller than in the measured structure from which it began. The calculation leaves out thermal and zero-point expansion.", "The strongest bonds, judged by their lengths, form separate C₂H₇N₄S and HSO₄ groups, and the shortest contact between those is H–O at 1.66 Å. That joins two of one kind of part, and not parts of different kinds. Between atoms other than H it is O–O at 2.65 Å.", "Learned potentials relaxed some other structures of this formula and put them higher, and DFT didn't calculate them. The nearest is in space group Pnma, and is estimated to lie about 95 meV per atom higher.", "The relaxed crystal is itself among the listed phases, one from the Materials Project, and the Materials Project or the COD lists a sample in its space group.", "No moments survive from a start with parallel spins.", "The band gap is indirect, from Γ to the zone-boundary point k = (0.5, 0.5, 0.5). The least direct gap lies at a point near k = (0.51, 0.23, 0.41). Here k is in the reciprocal axes of the conventional cell."]}, "run_times": {"relaxation_and_ground_state": ["The learned potential PET-MAD, first guess at the structure, which DFT may not use (40 atoms): 30 s on 4 vCPUs (AMD EPYC).", "r²SCAN+rVV10 single point, 2 runs (40 atoms, 3×3×3 k-mesh, spin-polarised): 8 to 12 s each on 16 vCPUs (AMD EPYC).", "r²SCAN+rVV10 relaxation, 5 runs (40 atoms): from 13 s (3×3×3 k-mesh, 2 steps) to 22 s (3×3×3 k-mesh, 13 steps) on 16 vCPUs (AMD EPYC), summing to 89 s.", "r²SCAN+rVV10 single point with band energies, 3 runs (40 atoms, 3×3×3 k-mesh): from 10 s (bands at 30 k-points) to 15 s (bands at 125 k-points) on 16 vCPUs (AMD EPYC), summing to 36 s.", "Together these used 41 vCPU-minutes."]}}